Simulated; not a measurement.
{"series": "Ions by the loss of OH from MF4(OH), in the gas", "what_changes": "the central atom, M", "about": "These values are gathered from the members' own records, and the series may have further members that aren't given here. A pair of members is compared in the methods that have both. The methods disagree on it if two put it in opposite orders, each by more than any stated margin, and it's otherwise too close to tell if one is within that margin. Signs are counted likewise. A percentage is null where the mean size is within the margin. Agreement between methods doesn't show that they're right.", "quantities": [{"quantity": "the threshold at 0 K of dissociative attachment, with the electron on what is lost, in eV", "methods_and_checks": ["A threshold is the least energy that an electron has to bring for the parts at rest, with no barrier or resonance calculated, and a negative one means that the step gives out energy. Single points in PySCF, in a triple-zeta basis with diffuse functions (quadruple zeta for CCSD(T)), on ωB97X-D3(BJ) structures, with a shared spin–orbit shift and, unless the value is vertical, zero-point energy. A member may never have been made. Each ion has the lowest form that any start reached. Other isomers weren't searched for, and may lie lower. Thresholds of attachment aren't checked against measurements."], "members": [{"member": "e⁻ + TaF4(OH) → TaF4 + OH⁻", "ωB97M-V": 3.27, "PBE0-D3(BJ)": 3.31, "r²SCAN-D4": 3.38, "B2GP-PLYP-D3(BJ)": 3.32, "CCSD(T)": 3.24}, {"member": "e⁻ + MoF4(OH) → MoF4 + OH⁻", "ωB97M-V": 1.56, "PBE0-D3(BJ)": 1.69, "r²SCAN-D4": 1.98, "B2GP-PLYP-D3(BJ)": 1.66, "CCSD(T)": 1.63}, {"member": "e⁻ + WF4(OH) → WF4 + OH⁻", "ωB97M-V": 2.19, "PBE0-D3(BJ)": 2.46, "r²SCAN-D4": 2.51, "B2GP-PLYP-D3(BJ)": 2.27, "CCSD(T)": 2.12}], "agreement": {"margin": 0.05, "all methods": {"on_each_member's_sign": {"agree": 3, "disagree": 0}, "on_each_pair's_order": {"agree": 3, "disagree": 0}}, "PBE0-D3(BJ) against ωB97M-V": {"on_each_member's_sign": {"agree": 3, "disagree": 0}, "on_each_pair's_order": {"agree": 3, "disagree": 0}, "mean_difference": 0.147, "mean_absolute_difference_as_percent_of_the_mean_size": 6.3, "mean_absolute_difference_in_changes_between_members_as_percent_of_their_mean_size": 13.5}, "r²SCAN-D4 against ωB97M-V": {"on_each_member's_sign": {"agree": 3, "disagree": 0}, "on_each_pair's_order": {"agree": 3, "disagree": 0}, "mean_difference": 0.283, "mean_absolute_difference_as_percent_of_the_mean_size": 12.1, "mean_absolute_difference_in_changes_between_members_as_percent_of_their_mean_size": 18.1}, "B2GP-PLYP-D3(BJ) against ωB97M-V": {"on_each_member's_sign": {"agree": 3, "disagree": 0}, "on_each_pair's_order": {"agree": 3, "disagree": 0}, "mean_difference": 0.0767, "mean_absolute_difference_as_percent_of_the_mean_size": 3.3, "mean_absolute_difference_in_changes_between_members_as_percent_of_their_mean_size": 2.9}, "CCSD(T) against ωB97M-V": {"on_each_member's_sign": {"agree": 3, "disagree": 0}, "on_each_pair's_order": {"agree": 3, "disagree": 0}, "mean_difference": -0.01, "mean_absolute_difference_as_percent_of_the_mean_size": 2.4, "mean_absolute_difference_in_changes_between_members_as_percent_of_their_mean_size": 8.2}}}, {"quantity": "the threshold at 0 K of dissociative ionisation, in eV", "methods_and_checks": ["A threshold is the least energy that an electron has to bring for the parts at rest, with no barrier or resonance calculated, and a negative one means that the step gives out energy. Single points in PySCF, in a triple-zeta basis with diffuse functions (quadruple zeta for CCSD(T)), on ωB97X-D3(BJ) structures, with a shared spin–orbit shift and, unless the value is vertical, zero-point energy. A member may never have been made. Each ion has the lowest form that any start reached. Other isomers weren't searched for, and may lie lower. The check that follows covers only the members that are marked as within it. On 16 measured thresholds of dissociative ionisation (of halomethanes, three hydrides and three carbonyls), ωB97M-V is off by a mean of 0.25 eV (2.1%), which passes the limit of 3% that was set beforehand, as do its trends."], "members": [{"member": "e⁻ + MoF4(OH) → MoF4⁺ + OH + 2 e⁻", "ωB97M-V": 12.83, "PBE0-D3(BJ)": 12.75, "r²SCAN-D4": 12.79, "B2GP-PLYP-D3(BJ)": 12.86, "CCSD(T)": 12.94}, {"member": "e⁻ + WF4(OH) → WF4⁺ + OH + 2 e⁻", "ωB97M-V": 12.96, "PBE0-D3(BJ)": 12.84, "r²SCAN-D4": 12.82, "B2GP-PLYP-D3(BJ)": 12.97, "CCSD(T)": 13.0}], "agreement": {"margin": 0.05, "all methods": {"on_each_member's_sign": {"agree": 2, "disagree": 0}, "on_each_pair's_order": {"agree": 0, "disagree": 0, "too_close_to_tell": 1}}, "PBE0-D3(BJ) against ωB97M-V": {"on_each_member's_sign": {"agree": 2, "disagree": 0}, "on_each_pair's_order": {"agree": 1, "disagree": 0}, "mean_difference": -0.1, "mean_absolute_difference_as_percent_of_the_mean_size": 0.8, "mean_absolute_difference_in_changes_between_members_as_percent_of_their_mean_size": 30.8}, "r²SCAN-D4 against ωB97M-V": {"on_each_member's_sign": {"agree": 2, "disagree": 0}, "on_each_pair's_order": {"agree": 0, "disagree": 0, "too_close_to_tell": 1}, "mean_difference": -0.09, "mean_absolute_difference_as_percent_of_the_mean_size": 0.7, "mean_absolute_difference_in_changes_between_members_as_percent_of_their_mean_size": 76.9}, "B2GP-PLYP-D3(BJ) against ωB97M-V": {"on_each_member's_sign": {"agree": 2, "disagree": 0}, "on_each_pair's_order": {"agree": 1, "disagree": 0}, "mean_difference": 0.02, "mean_absolute_difference_as_percent_of_the_mean_size": 0.2, "mean_absolute_difference_in_changes_between_members_as_percent_of_their_mean_size": 15.4}, "CCSD(T) against ωB97M-V": {"on_each_member's_sign": {"agree": 2, "disagree": 0}, "on_each_pair's_order": {"agree": 1, "disagree": 0}, "mean_difference": 0.075, "mean_absolute_difference_as_percent_of_the_mean_size": 0.6, "mean_absolute_difference_in_changes_between_members_as_percent_of_their_mean_size": 53.8}}}, {"quantity": "the threshold at 0 K of dissociative attachment, with the electron on what remains, in eV", "methods_and_checks": ["A threshold is the least energy that an electron has to bring for the parts at rest, with no barrier or resonance calculated, and a negative one means that the step gives out energy. Single points in PySCF, in a triple-zeta basis with diffuse functions (quadruple zeta for CCSD(T)), on ωB97X-D3(BJ) structures, with a shared spin–orbit shift and, unless the value is vertical, zero-point energy. A member may never have been made. Each ion has the lowest form that any start reached. Other isomers weren't searched for, and may lie lower. Thresholds of attachment aren't checked against measurements."], "members": [{"member": "e⁻ + MoF4(OH) → MoF4⁻ + OH", "note": "CCSD(T) is unsure, since its triples move it by 0.65 eV for this value.", "ωB97M-V": 0.82, "PBE0-D3(BJ)": 0.95, "r²SCAN-D4": 1.37, "B2GP-PLYP-D3(BJ)": 1.0, "CCSD(T)": 0.87}, {"member": "e⁻ + WF4(OH) → WF4⁻ + OH", "ωB97M-V": 1.86, "PBE0-D3(BJ)": 2.05, "r²SCAN-D4": 2.21, "B2GP-PLYP-D3(BJ)": 2.01, "CCSD(T)": 1.85}], "agreement": {"margin": 0.05, "all methods": {"on_each_member's_sign": {"agree": 2, "disagree": 0}, "on_each_pair's_order": {"agree": 1, "disagree": 0}}, "PBE0-D3(BJ) against ωB97M-V": {"on_each_member's_sign": {"agree": 2, "disagree": 0}, "on_each_pair's_order": {"agree": 1, "disagree": 0}, "mean_difference": 0.16, "mean_absolute_difference_as_percent_of_the_mean_size": 11.9, "mean_absolute_difference_in_changes_between_members_as_percent_of_their_mean_size": 5.8}, "r²SCAN-D4 against ωB97M-V": {"on_each_member's_sign": {"agree": 2, "disagree": 0}, "on_each_pair's_order": {"agree": 1, "disagree": 0}, "mean_difference": 0.45, "mean_absolute_difference_as_percent_of_the_mean_size": 33.6, "mean_absolute_difference_in_changes_between_members_as_percent_of_their_mean_size": 19.2}, "B2GP-PLYP-D3(BJ) against ωB97M-V": {"on_each_member's_sign": {"agree": 2, "disagree": 0}, "on_each_pair's_order": {"agree": 1, "disagree": 0}, "mean_difference": 0.165, "mean_absolute_difference_as_percent_of_the_mean_size": 12.3, "mean_absolute_difference_in_changes_between_members_as_percent_of_their_mean_size": 2.9}, "CCSD(T) against ωB97M-V": {"on_each_member's_sign": {"agree": 2, "disagree": 0}, "on_each_pair's_order": {"agree": 1, "disagree": 0}, "mean_difference": 0.02, "mean_absolute_difference_as_percent_of_the_mean_size": 2.2, "mean_absolute_difference_in_changes_between_members_as_percent_of_their_mean_size": 5.8}}}]}